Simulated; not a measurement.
{"step": "SiCl2(CH3)2* → SiCl2CH3* + CH3*", "face": "Ir(111)", "about": "Part of a network of reactions for the thermal atomic layer deposition of Ir on itself. The slab was cut from the crystal at rev-vdW-DF2's lattice (a = 3.859 Å), and is 11.1 Å thick, with its lowest 67% of atoms held. In rev-vdW-DF2's tests of this slab with Cl, CO and an adatom, a finer k-mesh than the energies' moved an energy of adsorption by up to 0.02 eV (1.0%), a wider cell (where the site was the same) by 0.05 eV (2.3%), and more held layers by 0.06 eV (2.9%), where the percentages are of those energies' mean size.", "method": "Plane-wave PAW DFT in our DFT code. rev-vdW-DF2 made the structures and vibrations, from starts that learned potentials proposed, and r²SCAN+rVV10, optB88-vdW and RPBE are single points on those structures. optB88-vdW is close kin to rev-vdW-DF2, so their agreement shows little, and RPBE has no dispersion, so it binds large fragments too weakly. A star marks what is adsorbed. Each fragment is alone in its cell on a clean face, where a film that grows is crowded and rough. Energies are electronic, with no zero-point energy unless they say so. The slab is Ir96, with its lowest 64 atoms held, in a cell of 1.03 nm² by 30 Å, with a dipole correction. Its k-mesh is 2×2 shifted for structures and 3×3 shifted for energies, which are extrapolated from a Gaussian smearing of 0.2 eV. Each energy had a search for lower electronic states. rev-vdW-DF2's also tested for a magnet, and the other methods have spin only where it found one. Wavenumbers are with the slab held still, so by the reduced mass the stretch of a bond to one of its atoms is too low, by up to about half where that atom is much the lighter. Reactants and products are each at their lowest found, and apart, from runs that aren't among those timed here. For a metal complex that any cycle doses, a whole silane, H2, O2, O3 and N2O, that is only among the forms in which it lands from the gas. Free molecules and solids were relaxed in rev-vdW-DF2 too, in cells and meshes of their own, and each method has one cutoff for them and the slab. Atoms count as bonded within 1.22 times the sum of their covalent radii plus 0.1 Å, and hollows of different stacking aren't told apart.", "search": "The learned potential PET-MAD began 36 scans and 80 guesses with the bonds half made, and refined the lowest, which it also tried at 24 other places. Another learned potential climbed from 32 copies of the lowest tops. DFT tried 2 of the lowest paths, and a lower one may exist. Moves between sites and conformers are taken to be faster than the step. One calculator jumped between all these structures, which is the likely cause of any warning on its trajectory's energy.", "known_errors": ["Against 15 barriers of small molecules on Ru, Rh, Ir and NiAl, derived from measurements (three are those of functionals that match molecular beams, one of them RPBE), the mean absolute error was 0.41 eV (46% of the mean size) in rev-vdW-DF2, 0.50 (55%) in r²SCAN+rVV10, 0.35 (39%) in optB88-vdW and 0.16 (18%) in RPBE. On average rev-vdW-DF2 put the 7 from the gas 0.56 eV (77%) too low, the 5 splittings on the surface 0.29 eV (31%) too low and the 3 recombinations 0.28 eV (22%) too high. In rev-vdW-DF2, 29 differences between them of over 0.2 eV (0.87 on average) were 58% off, and 86% had the right sign. So rev-vdW-DF2 missed our pass mark (0.2 eV and 25%, with differences under 50% off and 85% right in sign). RPBE met it. Trends between faces are barely tested. No measured case had a halogen, a precursor or a large ligand, or was on Mo or a silicide.", "A random 162 steps were searched again on PET-MAD alone, about three times as hard and from another seed. In rev-vdW-DF2 its top was over 0.1 eV lower (about 14% of a typical barrier) in 24, and that much higher in 11. Only 10 of the lower ones were converged saddles that lead to the products, and those were at most 0.5 eV lower.", "As a test of the program alone, VASP made r²SCAN+rVV10 single points on the same structures for 1099 steps of smaller fragments without spin. Its barriers differed from our DFT code's by a mean 0.004 eV (0.6% of their mean size), and by at most 0.03."], "outcome": "The top is a saddle that was converged on DFT's forces, with a negative curvature along its mode. DFT relaxations from its two sides gave the structures before and after it. Those could stop at 0.05 eV/Å, so either may be a shelf and no true minimum.", "top_above_the_reactants_eV": {"rev-vdW-DF2": 1.12, "r²SCAN+rVV10": 1.06, "optB88-vdW": 1.23, "RPBE": 1.6, "range": "0.54 eV, 43% of their mean size (0.17 eV without RPBE)"}, "top_above_the_free_molecule_eV": {"rev-vdW-DF2": 0.54, "r²SCAN+rVV10": 0.3, "optB88-vdW": 0.57, "RPBE": 2.0, "range": "1.70 eV, 199% of their mean size (0.27 eV without RPBE)", "signs": "agree"}, "reaction_energy_eV": {"rev-vdW-DF2": -1.07, "r²SCAN+rVV10": -1.24, "optB88-vdW": -1.0, "RPBE": -0.64, "range": "0.60 eV, 61% of their mean size (0.24 eV without RPBE)", "signs": "agree"}, "rates": {"about": "By transition-state theory, at kT/h over the highest in free energy of the top and the two sides, with no tunnelling, diffusion or count of equivalent paths. Where two fragments meet, a constant is per site, and is to be multiplied by both coverages. The adsorbate's atoms vibrate harmonically on a rigid slab, with imaginary modes and those under 50 cm⁻¹ raised to that, which understates the entropy of what is loosely bound.", "°C": [200, 300, 400], "forward": {"rev-vdW-DF2_zero_point_change_to_the_top_eV": -0.08, "rev-vdW-DF2_prefactor_over_the_top_at_300_°C_per_s": "2.7e+11", "log10_rate_constant_per_s": {"rev-vdW-DF2": [0.4, 2.3, 3.7], "r²SCAN+rVV10": [1.0, 2.8, 4.1], "optB88-vdW": [-0.9, 1.3, 2.8], "RPBE": [-4.8, -2.0, 0.0], "range": [5.8, 4.8, 4.1], "range_without_RPBE": [1.9, 1.5, 1.3]}}, "backward": {"rev-vdW-DF2_zero_point_change_to_the_top_eV": -0.07, "rev-vdW-DF2_prefactor_over_the_top_at_300_°C_per_s": "4.2e+11", "log10_rate_constant_per_s": {"rev-vdW-DF2": [-11.0, -7.0, -4.3], "r²SCAN+rVV10": [-12.1, -8.0, -5.1], "optB88-vdW": [-11.5, -7.4, -4.6], "RPBE": [-11.5, -7.5, -4.7], "range": [1.1, 1.0, 0.8], "range_without_RPBE": [1.1, 1.0, 0.8]}}, "from_the_gas": {"about": "Of an ideal gas that is trapped at every collision, and then either leaves or takes this step, on 15 sites a nm².", "collisions_per_site_and_s_at_10_Pa": [7100.0, 6500.0, 6000.0], "log10_chance_per_collision": {"rev-vdW-DF2": [-10.3, -9.2, -8.5], "r²SCAN+rVV10": [-7.7, -7.1, -6.6], "optB88-vdW": [-10.6, -9.5, -8.7], "RPBE": [-25.8, -22.1, -19.4], "range": [18.1, 15.0, 12.8], "range_without_RPBE": [2.9, 2.4, 2.1]}}}, "in_rev-vdW-DF2": {"apart": {"SiCl2(CH3)2*": "Cl to 1 Ir", "CH3*": "C to 1 Ir", "SiCl2CH3*": "Si to 1 Ir; Cl to 1 Ir"}, "along_the_path": {"before": {"eV_against_the_top_on_the_structures_mesh": -1.11, "parting_C1–Si5_Å": 1.85, "bonded": "Cl to 1 Ir"}, "top": {"eV_against_the_top_on_the_structures_mesh": 0.0, "parting_C1–Si5_Å": 1.93, "bonded": "C to 1 Ir; Si to 1 Ir; Cl to 1 Ir"}, "after": {"eV_against_the_top_on_the_structures_mesh": -2.1, "parting_C1–Si5_Å": 2.94, "bonded": "C to 2 Ir; H to 1 Ir; Si to 3 Ir; Cl to 1 Ir; Cl to 2 Ir"}}, "at_the_top": {"bonds_to_the_slab_Å": {"C1–Ir(s)": [2.42], "Si5–Ir(s)": [2.66], "Cl11–Ir(s)": [2.4]}, "own_bonds_Å": {"C1–H4": 1.14, "C1–Si5": 1.93, "Si5–C6": 1.87, "Si5–Cl10": 2.14, "Si5–Cl11": 2.19}, "bader_charge_e": 0.12, "bader_charges_e": {"C1": -0.75, "Si5": 2.55, "C6": -0.74, "Cl10": -0.73, "Cl11": -0.57}, "work_function_eV": {"clean": 5.75, "with_it": 5.36}, "d_band_centre_of_the_bonded_atoms_when_clean_eV": -2.13, "largest_move_of_a_slab_atom_Å": 0.34, "wavenumbers_cm-1": "155i 44 66 74 102 126 141 172 200 219 251 265 288 360 389 452 604 680 738 767 789 1157 1240 1252 1316 1361 1387 2311 2878 2920 2978 3027 3062", "structure_Å": "C1 0.00 0.00 2.55; H2 -0.86 -0.54 2.96; H3 0.36 0.80 3.22; H4 -0.42 0.65 1.71; Si5 1.56 -1.09 2.84; C6 3.16 -0.19 3.17; H7 3.95 -0.46 2.45; H8 3.01 0.90 3.10; H9 3.51 -0.45 4.18; Cl10 0.91 -1.65 4.80; Cl11 2.11 -3.18 2.45; Ir(s) 0.76 -0.63 0.34; Ir(s) 2.11 -3.00 0.05"}}, "notes": ["SiCl2(CH3)2* is taken as it lands from the gas, with no full bond from its Si to the slab. A form with one may be much lower, and may be the one in which it lands on another face.", "Past the top further bonds part, to give SiClCH3* + CH3* + Cl*, so the path doesn't end at the equation's products, and any backward rate follows only from detailed balance.", "In RPBE the reactant lies above the free molecule at this structure, so that method's rates here mean little."], "run_times": ["a search for a fragment's poses with the learned potential PET-MAD (107 atoms): 702 s on 16 vCPUs (AMD EPYC).", "a search for a step's saddles with the learned potential PET-MAD (107 atoms): 6,727 s on 16 vCPUs (AMD EPYC).", "rev-vdW-DF2 search for a saddle and its ends in our DFT code, with the learned potential PET-MAD choosing the steps (107 atoms): 2,741 s on 16 vCPUs (AMD EPYC).", "rev-vdW-DF2 relaxation of a slab in our DFT code (96 atoms): 58 s on 16 vCPUs (AMD EPYC).", "rev-vdW-DF2 single point on a slab in our DFT code, with a search for lower electronic states, 3 runs (96 to 107 atoms): 37 to 515 s each on 16 vCPUs (AMD EPYC).", "r²SCAN+rVV10 single point on a slab in our DFT code, with a search for lower electronic states, 2 runs (96 to 107 atoms): 276 to 498 s each on 16 vCPUs (AMD EPYC, Intel Xeon).", "optB88-vdW single point on a slab in our DFT code, with a search for lower electronic states, 2 runs (96 to 107 atoms): 70 to 87 s each on 16 vCPUs (AMD EPYC).", "RPBE single point on a slab in our DFT code, with a search for lower electronic states, 2 runs (96 to 107 atoms): 52 to 99 s each on 16 vCPUs (AMD EPYC).", "searches for saddles and their ends with a learned potential, and not DFT (107 atoms): 20 s on one shared H100.", "rev-vdW-DF2 force constants of an adsorbate by finite differences in our DFT code, 2 runs (107 atoms): 857 to 1,654 s each on 16 vCPUs (AMD EPYC, Intel Xeon)."]}